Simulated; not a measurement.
{"formula": "Rb5NbO4F2", "space_group": "Amm2", "property": "orbital make-up of the electronic states", "method": {"name": "r²SCAN, with Löwdin's projections of the states", "program": "our DFT code", "known_error": "In our tests on 61 crystals, our DFT code and VASP agreed within 0.05 eV on a centre and 1 point on a share nine times in ten, but another choice of orbitals often changes a share by 10 to 60% of itself, and typically moves a centre by 0.1 eV, or by 0.3 for an early metal's d and 0.7 for a metal's p."}, "notes": ["Our DFT code projects the states on free atoms' orbitals, made orthogonal by Löwdin's method, and our own script averages over energy, so counts and shares are approximate.", "A shell's centre is the mean energy of the middle 80% of its filled states, over all its element's atoms, and its marks are the means around their 10% and 90% points. Its count includes its share of the bonds, so a formally empty shell has one too.", "What a shell has below the lowest energy that is counted, as in the 2s bands of N, O and F, is left out, so its count can be short.", "Energies are from the valence-band top, and states are counted down to −12 eV, or −17 for Rb 4p. A shell may have gaps between its marks, so its centre is a mean and needn't be a level. Weight in a distant band can pull a mark far out, and the centre too.", "The shares of the highest filled and the lowest empty state are means over any states that are degenerate with them. Those within 0.3 eV can differ, since a flatter band nearby can outweigh that state.", "These states are calculated without spin–orbit coupling, which would split Rb 4p.", "The remaining notes are on the crystal's structure and ground state.", "In a wide-gap oxide of Ti, V, Nb, Ta, Mo or W, the gap in r²SCAN is typically 0 to 15% below the measured edge of absorption, by our tests."], "caution": "Some of these results are doubtful; see the notes after them.", "values": {"filled_shells": {"Rb 4p": {"electrons_per_atom": 6.0, "centre_eV": -9.02, "lower_mark_eV": -9.4, "upper_mark_eV": -8.7}, "Nb 4d": {"electrons_per_atom": 2.8, "centre_eV": -2.08, "lower_mark_eV": -2.3, "upper_mark_eV": -1.9}, "O 2p": {"electrons_per_atom": 5.0, "centre_eV": -0.96, "lower_mark_eV": -2.2, "upper_mark_eV": -0.1}, "F 2p": {"electrons_per_atom": 5.9, "centre_eV": -1.7, "lower_mark_eV": -1.9, "upper_mark_eV": -1.5}}, "shares_within_0.3_eV_of_the_valence_band_top_percent": {"O 2p": 96, "the rest": 3}, "shares_within_0.3_eV_of_the_conduction_band_bottom_percent": {"Nb 4d": 1, "O 2p": 1, "the rest": 98}, "shares_of_the_highest_filled_state_percent": {"O 2p": 96, "F 2p": 1, "the rest": 3}, "shares_of_the_lowest_empty_state_percent": {"the rest": 99}}, "structure": {"cell": {"a": 8.071, "b": 10.308, "c": 6.561}, "sites": [["Rb", "2a", 0, 0, 0], ["Rb", "8f", 0.2604, 0.1835, 0.4862], ["Nb", "2b", 0.5, 0, -0.0072], ["O", "4c", 0.3129, 0, 0.1578], ["O", "4e", 0.5, 0.1456, 0.8258], ["F", "4d", 0, 0.2148, 0.7504]], "relaxed_in": "r²SCAN", "starting_structure": "a calculated one from the Alexandria database"}, "ground_state": {"method": "r²SCAN", "program": "our DFT code", "energy_above_hull_meV_per_atom": 18, "magnetic_order": "none"}, "notes_on_the_results": {"notes": ["The highest energy at which Rb 4p holds most of the states is −8.60 eV, and the next band begins 6.25 eV above that.", "The rest of the states lies in shells that aren't named, such as most elements' outer s, or in no orbital, as between the atoms. At the conduction-band bottom it is so large that the named shells are a poor description. Most metals' empty p shells aren't projected on, so their neighbours' counts and shares take in part of that weight."]}, "run_times": {"this_property": ["Our DFT code, r²SCAN single point with density of states (12 atoms, 75 k-points, 700-point k-mesh for the density of states): 49 s on 16 vCPUs (Intel Xeon)."]}}